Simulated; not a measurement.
{"formula": "CsBrF2", "space_group": "Pnma", "property": "spin–orbit splittings at the band edges", "method": {"name": "r²SCAN with spin–orbit coupling", "program": "dft", "known_error": "In our tests on 11 semiconductors with no atom heavier than tellurium, r²SCAN's split-off energies were typically 5% under the measured ones (in Carrier and Wei, arXiv:cond-mat/0403409), while its gaps are usually too narrow, and its spin splittings have had only one test against measurement (Sakano et al., arXiv:1205.3005)."}, "notes": ["The bands, and so the gap, were made self-consistent with spin–orbit coupling, with no atom moved.", "The crystal has an inversion, which with time reversal keeps every level twofold, so no band's spins are split.", "Coordinates of k are in the reciprocal axes of the conventional cell.", "The remaining notes are on the crystal's structure and ground state.", "The gap of a halide in r²SCAN is typically 25 to 35% too narrow, by our tests."], "caution": "The crystal's structure or ground state is in some doubt; see the notes after the results.", "structure": {"cell": {"a": 10.176, "b": 5.426, "c": 7.892}, "sites": [["Cs", "4c", 0.1032, 0.25, 0.1483], ["Br", "4c", 0.1547, 0.25, 0.6143], ["F", "4c", 0.0103, 0.25, 0.7791], ["F", "4c", 0.3016, 0.25, 0.4492]], "relaxed_in": "r²SCAN", "starting_structure": "a calculated one, made by putting other elements into a structure from the Materials Project or the Crystallography Open Database and relaxing it with the learned potential PET-OMat"}, "values": {"r²SCAN_gap_without_the_coupling_eV": 3.91, "r²SCAN_gap_with_the_coupling_eV": 3.82, "valence_top_at": "Γ", "conduction_bottom_at": "near k = (0, 0, 0.33)", "valence_spin_splitting_meV": 0, "valence_spin_splitting_coefficient_α_eV_Å": 0, "conduction_spin_splitting_meV": 0, "conduction_spin_splitting_coefficient_α_eV_Å": 0}, "ground_state": {"method": "r²SCAN", "program": "dft", "energy_above_hull_meV_per_atom": 10, "magnetic_order": "none"}, "notes_on_the_results": {"notes": ["Without the coupling, neither edge is a threefold level that lies clear of the other bands, so no split-off energy is given.", "The remaining notes are on the crystal's structure and ground state.", "The crystal lies 10 meV per atom above another structure of this formula, one from our own calculations in space group R-3m."]}, "run_times": {"this_property": ["r²SCAN+SOC single point with band energies (16 atoms, 24 k-points, with a search for the band edges over many further k-points): 33 s on 16 vCPUs (Intel Xeon)."]}}